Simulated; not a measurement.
{"material": "amorphous Si₃₆Ca₃₅Al₂₉ oxide", "nominal_atomic_percent": {"Al": 11.58, "Ca": 13.97, "O": 60.08, "Si": 14.37}, "how_its_cells_were_made": "The learned potential PET-MAD-S 1.6 cooled 6 melts of about 102 atoms (starting temperature 3700 to 4300 K) at 82 to 95 K/ps, with its pressure corrected to DFT's, to 45% of their starting temperature, and then to 300 K in a few ps. VASP, in r²SCAN+rVV10 without spin, then relaxed each glass's atoms and volume at 0 K. Springs kept the hot anions from pairing. So fast a quench leaves more disorder than a real glass has, and the composition may really crystallise or unmix.", "cell": "Number 5 of 6. One cell's values scatter about the glass's.", "atoms_in_the_cell": {"Al": 12, "Ca": 14, "O": 60, "Si": 14}, "structure": {"method": "A learned potential's quench, last relaxed in r²SCAN+rVV10 by our DFT code.", "cubic_cell_side_angstrom": 10.913, "positions_angstrom": {"Al": [[3.06, 3.55, 10.25], [1.85, 10.05, 0.67], [8.67, 5.38, 4.49], [7.32, 0.61, 6.17], [4.05, 1.2, 10.65], [7.9, 4.19, 7.34], [1.69, 7.67, 10.12], [4.84, 8.54, 4.08], [0.53, 10.63, 5.95], [7.55, 8.28, 5.4], [0.35, 8.1, 7.49], [8.66, 5.29, 10.43]], "Ca": [[9.64, 10.19, 9.17], [2.14, 6.12, 5.17], [3.87, 1.38, 5.23], [6.8, 2.2, 10.84], [10.61, 7.9, 1.66], [2.05, 0.02, 8.74], [4.52, 7.26, 8.54], [4.17, 7.39, 1.44], [2.05, 8.99, 3.74], [9.3, 0.16, 4.0], [0.15, 5.06, 7.86], [5.55, 5.58, 4.72], [3.66, 3.6, 2.49], [0.18, 2.06, 10.85]], "O": [[0.83, 0.1, 4.08], [1.95, 8.67, 1.67], [10.26, 4.5, 10.32], [7.76, 5.28, 3.03], [10.43, 1.18, 6.08], [9.44, 3.33, 7.45], [2.3, 0.06, 6.38], [0.8, 6.55, 0.28], [7.27, 7.5, 6.94], [5.73, 1.08, 6.69], [1.2, 7.04, 8.56], [7.42, 4.45, 0.41], [2.77, 1.7, 3.3], [5.44, 0.6, 0.82], [9.49, 8.0, 8.34], [4.86, 9.52, 2.6], [8.87, 0.93, 0.27], [5.19, 1.47, 9.25], [8.78, 6.88, 0.24], [8.33, 5.56, 8.59], [0.83, 9.31, 10.29], [9.76, 9.95, 2.06], [1.17, 0.61, 1.46], [8.37, 0.85, 7.59], [3.68, 7.26, 3.82], [6.99, 7.62, 9.43], [2.45, 1.99, 9.78], [6.88, 2.92, 2.36], [8.86, 7.23, 4.62], [8.18, 9.39, 10.91], [10.65, 4.82, 1.94], [6.33, 7.72, 1.09], [0.18, 2.46, 2.99], [1.84, 4.51, 3.57], [7.64, 4.92, 5.81], [4.21, 5.64, 6.64], [5.26, 3.27, 4.43], [10.36, 9.28, 5.22], [3.2, 10.61, 10.7], [10.8, 6.84, 6.27], [1.96, 8.39, 6.06], [0.31, 9.84, 7.58], [0.47, 7.33, 3.73], [3.71, 9.27, 7.89], [10.21, 4.57, 4.48], [6.64, 3.27, 8.09], [4.12, 2.93, 7.18], [10.67, 1.36, 8.77], [1.74, 4.04, 0.42], [7.69, 10.01, 5.42], [6.25, 7.72, 4.48], [3.37, 7.42, 10.33], [1.93, 4.4, 6.81], [7.37, 10.65, 2.25], [3.48, 4.7, 9.01], [4.1, 9.69, 5.18], [5.31, 5.14, 2.15], [7.61, 1.77, 4.78], [4.29, 2.91, 0.41], [5.51, 0.94, 3.49]], "Si": [[10.41, 7.7, 4.93], [7.48, 7.89, 0.09], [3.42, 4.43, 7.4], [6.39, 2.3, 3.82], [5.44, 2.19, 7.84], [0.32, 4.1, 3.33], [6.8, 4.58, 1.96], [5.72, 10.81, 2.22], [8.58, 10.51, 1.14], [8.08, 7.23, 8.26], [1.29, 1.22, 2.99], [0.47, 5.03, 0.52], [9.78, 1.72, 7.46], [3.1, 9.49, 6.46]]}}, "density": {"method": "The volume that VASP's r²SCAN+rVV10 gave after the learned potential's quench.", "known_error": "It was 4% from the measured density (root mean square) in 45 oxide glasses and dense films.", "g_per_cm3": 2.86}, "thermal_conductivity": {"method": "Calculated by the harmonic theory of Allen and Feldman, in r²SCAN+rVV10 without spin, by our plane-wave PAW DFT code. That relaxed the cell's atoms again at its volume, to 0.003 eV/Å, and found its force constants by perturbation theory, at 500 eV and Γ. They were interpolated to 4×4×4 wavevectors, with the long-ranged forces of the Born charges. A mode's diffusivity sums its couplings to the others by the heat flux, and we gave that sum's delta function a Gaussian's standard deviation of 1.3 meV, which is four spacings of the lower half of the modes. The modes have Bose–Einstein statistics, and the structure is frozen at every temperature. Anharmonicity, the long free paths of sound waves, any electrons' heat and a film's interfaces are left out.", "known_error": "It usually reads low, and it failed its check on films. For about 55 bulk oxide glasses at room temperature, it gave a median 0.8 of the measured value, and 0.65 to 1.1 for eight in ten. About a quarter of those were measured as diffusivities, which we multiplied by our own heat capacities. For 19 oxide and nitride films the median was 0.8 too, but that range was 0.5 to 1.6, and it predicted the changes between one laboratory's films no better than assuming none. In–Zn and In–Ga–Zn oxides read 0.45 to 0.75, and no oxide of Hf or Zr could be checked. Other temperatures are nearly unchecked, and the cold values can be much lower still, as Si₃N₄'s was at 100 K.", "at_300_k_w_per_m_k": 0.948, "along_x_y_and_z_at_300_k_w_per_m_k": [0.875, 0.957, 1.01], "by_temperature_w_per_m_k": {"100 K": 0.482, "150 K": 0.672, "200 K": 0.799, "250 K": 0.886, "300 K": 0.948, "400 K": 1.03, "500 K": 1.08, "600 K": 1.11}}, "dielectric_response": {"method": "Perturbation theory in r²SCAN+rVV10 by our DFT code, on a shifted 2×2×2 mesh, with the ions' part from the harmonic modes at Γ. One soft mode can dominate that part in a cell.", "known_error": "These weren't themselves checked against measurements. In 356 oxide cells both constants were a median 2% above those of a method in VASP, whose static constant erred by about 25% against measured oxides. That one was 1.6 to 1.8 times too high for five of nine films with much La or Zr, and only 0.4 to 0.6 of the four highest measured constants, those of Nb₂O₅, SrTa₂O₆, LaLuO₃ and a bismuth borate.", "electronic_dielectric_constant": 2.69, "static_dielectric_constant": 8.14, "mean_born_charges_e": {"Al": 2.66, "Ca": 2.35, "O": -1.79, "Si": 3.04}}, "run_times": ["r²SCAN+rVV10 relaxation, perturbation theory with a field and Allen–Feldman sums in our DFT code (100 atoms): 391 s on 16 vCPUs (AMD EPYC)."]}